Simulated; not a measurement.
{"property": "migration barrier of a dopant or an impurity", "host": "ZnS", "host_structure": "zinc-blende", "guest": "Ta", "defect": "interstitial Ta", "charge": 4, "unpaired_electrons": 1, "choice_of_charge": "A rough first look in r²SCAN tried the charges +4, +3, +2, +1 and 0. This one was taken as the lowest of those over part of the gap. It needn't be the stable one at a given Fermi level.", "definition": "The highest point of the lowest path that was found on which the guest can travel without end in at least one direction, counted from the defect's lowest form (a form is a relaxed local minimum), at a fixed charge and spin. As for diffusion in equilibrium, the path needn't pass through that form, though a guest that starts there has to get out of it first. The guest may take a host atom's site while that atom stays beside it (within 3.3 Å for the lowest form, unless the path has a lower one, and about 4.7 Å on the way, or 0.3 Å more in the larger cell). It leaves out the energy to form the defect, and any trapping at others.", "method": "Plane-wave PAW DFT in our DFT code, on the host's r²SCAN lattice, with the supercell fixed and all atoms free. Forms were relaxed from many starts and joined by climbing-image elastic bands, in r²SCAN at 420 eV, in 64 sites with 2×2×2 k-points. The search then went on from its low forms and hops in 216 sites with one mean-value k-point. In all it took 110 relaxations and 60 bands in r²SCAN. r²SCAN's barrier is from single points on the deciding structures, at 520 eV with 2×2×2 k-points. HSE06's adds to each of those the change from r²SCAN to HSE06 in the 64-site cell, where both relaxed the forms and the bands. HSE06 had no search of its own. The number of unpaired electrons was held, and a path on which it changes could be lower. A charged cell has a uniform background, and no correction, which would nearly cancel in a barrier. There is no zero-point, thermal, spin–orbit or added dispersion term.", "known_errors": "Against measured barriers of interstitials, r²SCAN missed 13 in covalent semiconductors, mostly silicon, by 0.11 eV on average (at worst 0.75 too low); 5 of H, Li and He in TiO₂, SnO₂ and In₂O₃ by 0.42 eV on average (at worst 1.15 too low); and 10 loosely measured ones, most in nitrides, by 0.43 eV on average (at worst 1.15 too low). HSE06 did about as well. None was of a halogen or in HfO₂, ZrO₂ or Al₂O₃, and a measured barrier can include trapping or be along a harder direction. The search can miss a lower form or path. A second one, with other random starts and twice the effort, moved 3 of 97 barriers by over 0.1 eV. VASP, on the same structures, came within 0.02 eV of 18 r²SCAN barriers of closed-shell defects in hosts with a gap, on average, and 0.11 at worst.", "doubts": ["Some of these results are doubtful; see the notes after them."], "migration_barrier_eV": {"r2SCAN": 1.05, "HSE06": 1.05}, "r2SCAN_barrier_is_for_travel": "in all three dimensions", "directions": {"about": "These are r²SCAN's as relaxed, and those by extent count from form A. Directions and planes are in the conventional cell, and stand for their equivalents, which together may span more dimensions than one path does. All but the lowest had a lighter search, and so are upper bounds.", "r2SCAN_barriers_by_extent_of_travel_eV": {"in all three dimensions": 1.06}, "if_it_never_rests_on_a_host_site": {"r2SCAN_barrier_eV": 1.03, "from_a_form_whose_r2SCAN_energy_is_eV": 0.47, "which_is": "Ta between the sites. Nearest to the guest are 4 S at 2.32 to 2.33 Å and 1 Zn at 2.82 Å."}}, "path": {"about": "Structures and energies here are r²SCAN's as relaxed, before the final single points, and energies count from form A. A letter stands for all of a form's copies by symmetry, and a hop may be taken either way. Up to five of the lowest forms are listed, with those on the path. Other atoms than those named may lie well off their sites.", "forms": {"A": {"r2SCAN_energy_eV": 0.0, "is": "Ta on a site of Zn, with a displaced Zn atom 2.8 Å from it. Nearest to the guest are 4 S at 2.32 to 2.37 Å and 1 Zn at 2.84 Å."}, "B": {"r2SCAN_energy_eV": 0.47, "is": "Ta between the sites. Nearest to the guest are 4 S at 2.32 to 2.33 Å and 1 Zn at 2.82 Å."}, "C": {"r2SCAN_energy_eV": 0.63, "is": "Ta between the sites. Nearest to the guest are 1 S at 2.29 Å, 4 S at 2.57 to 2.60 Å and 4 Zn at 2.70 to 2.86 Å."}, "D": {"r2SCAN_energy_eV": 0.8, "is": "Ta between the sites, with a displaced Zn atom 3.9 Å from it. Nearest to the guest are 3 S at 2.37 to 2.45 Å, 3 S at 2.75 to 2.81 Å and 3 Zn at 2.82 to 2.87 Å."}}, "hops": [{"hop": 1, "between": ["D", "A"], "largest_moves": "Ta by 1.9 Å", "r2SCAN_energies_along_it_eV": [0.8, 1.06, 1.04, 0.97, 0.29, 0.0], "is_the_highest": true, "its_moments_or_occupations_change_on_the_way": true}, {"hop": 2, "between": ["C", "D"], "largest_moves": "Zn by 2.1 Å", "r2SCAN_energies_along_it_eV": [0.63, 0.65, 0.64, 0.71, 0.96, 0.93, 0.8]}], "a_sequence_of_hops_that_repeats": [1, 2, 2, 1], "at_the_highest_saddle": "Nearest to the guest are 4 S at 2.33 to 2.56 Å and 2 Zn at 2.91 Å."}, "r2SCAN_as_relaxed_by_sites_in_the_supercell_eV": {"64": 1.21, "216": 1.06, "64, for the larger cell's form and saddle": 1.26}, "structures": {"about": "The cells are the host's r²SCAN ones. The atoms are those within 4.5 Å of the guest, in Å from it, as r²SCAN relaxed them. The saddle needn't lie beside the lowest form.", "space_group": "F-43m (216)", "conventional_cell_ang": [[5.389, 0.0, 0.0], [0.0, 5.389, 0.0], [0.0, 0.0, 5.389]], "supercell_ang": [[0.0, -16.167, 0.0], [-16.167, 0.0, 0.0], [0.0, 0.0, -16.167]], "lowest_form": ["Ta 0.00 0.00 0.00", "S 1.38 -1.23 -1.39", "S -1.39 -1.24 1.38", "S -1.36 1.39 -1.36", "S 1.36 1.40 1.36", "Zn 0.00 2.84 0.00", "Zn 0.08 -2.68 2.80", "Zn 2.80 -2.68 0.08", "Zn -2.80 -2.68 -0.09", "Zn -0.09 -2.68 -2.81", "Zn -2.80 0.17 2.80", "Zn 2.80 0.17 -2.80", "Zn 2.87 -0.03 2.87", "Zn -2.87 -0.02 -2.87", "Zn -0.12 2.92 2.97", "Zn 2.97 2.92 -0.12", "Zn -2.98 2.92 0.11", "Zn 0.12 2.92 -2.98", "S 1.34 -3.94 1.34", "S -1.35 -3.94 -1.35", "S 1.34 -1.23 4.07", "S 4.07 -1.23 1.34", "S -4.07 -1.23 -1.35", "S -1.35 -1.23 -4.08"], "highest_saddle": ["Ta 0.00 0.00 0.00", "S -0.66 2.22 -0.23", "S 2.22 -0.66 -0.23", "S -0.60 -0.59 2.26", "S -0.50 -0.50 -2.46", "Zn 0.93 -2.25 -1.59", "Zn -2.25 0.93 -1.59", "Zn -2.12 -2.12 1.00", "S -0.54 -3.34 -0.18", "S -3.34 -0.54 -0.18", "Zn 0.77 0.77 3.54", "S 2.19 2.19 2.52", "Zn 3.59 0.85 -1.60", "Zn 0.85 3.59 -1.60", "S 2.16 2.16 -2.85", "Zn 0.81 0.82 -4.15", "Zn 3.61 -2.03 1.26", "Zn -2.03 3.61 1.26"]}, "notes_on_the_results": {"doubts": ["In r²SCAN a form with the displaced host atom further from the guest, or the host further rearranged, lies up to 0.2 eV below the lowest compact form. It isn't the zero here, so the barrier may be too low by that much, or the defect may break up before it travels."]}, "warnings_in_any_run_including_those_set_aside": {"cutoff_below_recommended": "The cutoff of 420 eV is below the recommended 500 eV.", "changed_orbitals": "An atom's p, d or f electrons moved to other orbitals or atoms between two SCF runs.", "changed_spin": "The magnetic moment of an atom or the cell changed by 0.2 Bohr magnetons between two SCF runs.", "neb_electronic_states": "The barrier may be based on energies from two different electronic states.", "neb_end_point": "The last end point is at least 0.919 eV higher than another geometry on the same side of the energy maximum, so the barrier from this end point is underestimated.", "lost_moment": "An atom or the cell lost its initial magnetic moment."}, "run_times": ["a first look at one charge, with several r²SCAN relaxations side by side, in our DFT code (65 atoms): 1,155 s on 16 vCPUs (AMD EPYC).", "a stretch of the search, which is many r²SCAN relaxations and elastic bands, in our DFT code, 8 runs (65 atoms): 2,060 to 7,928 s each on 16 vCPUs (AMD EPYC).", "r²SCAN single point, in our DFT code, 2 runs (65 atoms): 48 to 50 s each on 16 vCPUs (AMD EPYC).", "a stretch of the search, which is many r²SCAN relaxations and elastic bands, in our DFT code (217 atoms): 6,906 s on 32 vCPUs (AMD EPYC).", "r²SCAN single point, at the higher cutoff and on the finer mesh, in our DFT code, 4 runs (217 atoms): 450 to 781 s each on 16 vCPUs (AMD EPYC).", "r²SCAN single point, at the higher cutoff and on the finer mesh, in our DFT code, 3 runs (217 atoms): 493 to 527 s each on 32 vCPUs (AMD EPYC, Intel Xeon).", "relaxations in r²SCAN and then in HSE06, in our DFT code (65 atoms): 613 s on 16 vCPUs (AMD EPYC).", "elastic bands in r²SCAN and then in HSE06, with their ends' relaxations, in our DFT code, 3 runs (65 atoms): 1,882 to 2,082 s each on 16 vCPUs (AMD EPYC).", "elastic bands in r²SCAN and then in HSE06, with their ends' relaxations, in our DFT code, 4 runs (65 atoms): 1,233 to 4,414 s each on 32 vCPUs (AMD EPYC, Intel Xeon).", "HSE06 single point, in our DFT code (65 atoms): 318 s on 16 vCPUs (AMD EPYC)."]}